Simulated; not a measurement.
{"formula": "AgHg2InTe4", "space_group": "I-42m", "property": "surface energy and work function", "of": {"face": "(0 0 1)", "termination": "half a plane of Hg, with 2 Te at 1.65 Å beneath it as cut"}, "method": {"name": "r²SCAN+rVV10 on a slab", "program": "dft", "known_error": "In our r²SCAN tests, work functions were 0.2 eV too low on average and up to 0.7 (37 faces of 16 crystals), and five elements' mean surface energies within 21% of measurement; compounds' are untested."}, "notes": ["The surface stress is rough: in our test on one face of a metal, it went from 0.8 to 1.9 N/m with the mesh and the thickness.", "The cut leaves half of one plane on each side, and a face that ends in a whole plane can have very different values.", "The cut breaks 9.5 Hg–Te (2.83 Å) bonds per nm², for the two new faces together.", "The slab is bare and stoichiometric. A learned potential (PET-OMat) chose its cut and starting positions, from which r²SCAN+rVV10 relaxed it. A reconstruction may have been missed, and no other thickness was tried.", "The values leave out spin–orbit coupling.", "The remaining notes are on the crystal's structure and ground state.", "r²SCAN+rVV10 puts Cu's and Ag's filled d levels too high, so such a compound's gap is typically 0.6 to 1.1 eV too narrow, and can close."], "caution": "Some of these results are doubtful; see the notes after them.", "structure": {"cell": {"a": 6.5, "c": 12.903}, "sites": [["Ag", "2a", 0, 0, 0], ["Hg", "4d", 0, 0.5, 0.25], ["In", "2b", 0, 0, 0.5], ["Te", "8i", 0.2475, 0.2475, 0.1223]], "relaxed_in": "r²SCAN+rVV10", "starting_structure": "a calculated one, made by putting other elements into a structure from the Materials Project or the Crystallography Open Database and relaxing it with the learned potential PET-OMat", "slab": {"atoms": 16, "thickness_A": 12.9, "surface_cell": {"a": 6.5, "b": 6.5, "gamma": 90.0}}}, "values": {"surface_energy_J_per_m2": 0.23, "work_function_eV": null, "tensile_surface_stress_averaged_over_directions_N_per_m": 0.4, "outer_atoms_move_out_from_slab_middle_A": {"Hg": -1.46}}, "ground_state": {"method": "r²SCAN+rVV10", "program": "dft", "energy_above_hull_meV_per_atom": 1, "magnetic_order": "none"}, "notes_on_the_results": {"notes": ["The crystal has next to no gap, but the slab has one of 1.36 eV, and its Fermi level is taken at the middle of that. So its levels are unreliable, and aren't given as values.", "Relaxing moves Hg atoms by up to 1.5 Å, so the values are of a face that has rearranged, and may no longer end as it was cut.", "The atoms of so soft a crystal can stay where the learned potential left them, with forces under the limit, so the outer atoms' moves are unsure."]}, "run_times": {"this_property": ["The learned potential PET-OMat, first guess at the structure, which DFT may not use (8 atoms): 7 s on 4 vCPUs (AMD EPYC).", "The learned potential PET-OMat, screening and relaxations of candidate slabs, 3 runs (at most 112 atoms): from 31 s (1 face) to 3.9 min (13 faces) on 16 vCPUs (AMD EPYC), summing to 6.1 min.", "r²SCAN+rVV10 relaxation in a fixed cell, 4 runs (cell with vacuum): from 35 s (16 atoms, 36 k-points, 6 steps) to 3.5 min (48 atoms, 18 k-points, 8 steps) on 16 vCPUs (AMD EPYC), summing to 7.5 min.", "r²SCAN+rVV10 single point, 7 runs: from 28 s (16 atoms, 81 k-points, cell with vacuum) to 1.9 min (48 atoms, 36 k-points, cell with vacuum) on 16 vCPUs (AMD EPYC), summing to 7.3 min.", "r²SCAN+rVV10 single point with band energies, 3 runs (cell with vacuum): from 28 s (16 atoms, 81 k-points, bands at 16 k-points) to 1.8 min (24 atoms, 49 k-points, bands at 20 k-points) on 16 vCPUs (AMD EPYC), summing to 3.5 min.", "Together these used 6.5 vCPU-hours.", "These runs were for 4 cuts of its faces together."]}}